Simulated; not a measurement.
{"material": "amorphous SiO₂/largely crystalline HfO₂ with an oxide layer of 75% Te and 25% Ga", "family": "dipole layers between amorphous silica and largely crystalline hafnia", "design": {"dopant": "Ga", "codopant": "Te", "share": 75}, "added_cations_1e14_per_cm2": {"Ga": 1.81, "Te": 5.44}, "method": "Learned potentials made this structure. NEP89 quenched the two films, and PET-MAD relaxed them, and then, with every mass set to 25 u, melted the middle of the stack at 5000 K, held it at 3200 K for 4.5 ps, cooled it to 1400 K in 9 ps and then to 100 K, and relaxed it. r²SCAN at 500 eV (PAW, Γ point, dipole correction) then relaxed it for up to 12 steps, towards 0.12 eV/Å. Atoms tagged 0 stayed where the potentials put them, and those tagged 2 moved as one body. The undoped stacks' and crystalline oxides' values were calculated beforehand in the DFT code, with the same PAW files. A threshold shift is the vacuum step of a blank, which is the same stack with a layer of HfO₂, less this stack's.", "check_against_measurements": "This method missed its check: for six elements, differences between mean shifts were 0.32 V off, where 0.25 was allowed and predicting no change gives 0.44. That supports a large change's direction, and not its size. The other quantities are unchecked. No measured shift was compared for Ga. No measured shift was compared for Te.", "limits": "There is no silicon channel, gate metal or fixed charge, and the layer was put at the interface by hand. The potentials have no explicit long-range electrostatics. PET-MAD's energies favour large dipoles more than r²SCAN's do, so it probably exaggerates differences between layers. The slab's free faces can set its gap. The melt's height is fixed by an assumed volume for each oxide, which the added thickness mostly repeats.", "note": "This is one small glass. Its step scatters from glass to glass by 0.6 to 1.2 V, depending on the layer, so only the mean of many is a prediction. A state's shares are as the DFT code divides it among the atoms, and another division would give other shares.", "zero_of_the_shifts": "The blank only adds HfO₂ to HfO₂, which should shift nothing, yet its vacuum step lies 0.26 ± 0.05 V from that of the stack with no layer, for an unknown cause. So the zero of these shifts is unsure by about that much, and those from the blank were mostly more negative than the measured ones.", "threshold_shift_of_all_cells_V": {"mean": -0.64, "standard_error": 0.068, "cells": 127, "mean_from_the_stack_with_no_layer": -0.374}, "r2SCAN": {"vacuum_step_hafnia_less_silica_eV": -0.947, "slab_gap_eV": 2.374, "highest_filled_state_shares": {"O": 0.95, "Si": 0.0, "Hf": 0.05, "Te": 0.0, "Ga": 0.0}, "lowest_empty_state_shares": {"O": 0.42, "Si": 0.02, "Hf": 0.01, "Te": 0.55, "Ga": 0.01}, "threshold_shift_V": -0.713, "largest_force_left_eV_per_angstrom": 0.109, "dopants": {"Ga": {"effective_coordination_number": 4.24, "oxygen_bond_angstrom": 1.878, "share_of_its_oxygens_on_Si": 0.22, "share_of_its_oxygens_on_Hf": 0.56}, "Te": {"effective_coordination_number": 3.16, "oxygen_bond_angstrom": 1.908, "share_of_its_oxygens_on_Si": 0.18, "share_of_its_oxygens_on_Hf": 0.59}}, "Si_O_Si_bridges": 44, "oxygens_on_one_Si": 8, "O_O_bonds": 0}, "structure_from_the_learned_potentials": {"cell_angstrom": [10.5, 10.5, 30.0], "elements": "O O O O O O Si O O O O Si O Si O O O O O O Si Si O O O Si O O Si Si O O Si O O O Si Si O O O Si O Si O Si O O O O O Si Si Si O O Si Si O Si O Si O Si O O O Si O O O Si O Hf Hf O O Hf O Hf Hf O O Hf O O Hf O O O O O Hf Hf Hf O O O O O O Hf O Hf O O O Hf O Hf O Hf Hf Hf O O Hf O O O O O O Hf O O O O O O O O Hf O O O Hf Hf O O Hf Hf O O O Te O Te Te O O Ga Te O Ga O O O Te O O O O O Te O O", "tags": "01110010100100101010101110010100001011001011010001100111001001001101110112221122112222222111111122212222122211122111112121111222112112212122211111111111111111111111111", "positions_angstrom": [[5.513, 0.102, 5.703], [9.783, 0.551, 9.962], [10.287, 6.498, 12.261], [5.906, 7.039, 10.596], [1.048, 9.253, 6.467], [4.401, 6.578, 8.591], [4.366, 3.396, 9.849], [0.268, 1.223, 5.662], [5.6, 0.481, 12.586], [9.171, 1.807, 7.648], [7.974, 6.078, 5.534], [6.17, 1.284, 11.271], [6.774, 4.021, 6.512], [9.333, 6.546, 8.276], [9.19, 3.798, 16.936], [2.059, 8.61, 8.78], [9.576, 8.863, 11.342], [5.366, 3.629, 8.594], [9.269, 6.677, 9.884], [2.837, 3.448, 9.154], [4.983, 7.775, 9.514], [8.251, 4.642, 6.312], [4.341, 4.424, 11.132], [7.827, 7.014, 12.201], [8.644, 1.86, 19.411], [6.03, 10.327, 8.717], [4.247, 4.987, 6.549], [6.506, 0.1, 10.205], [10.263, 1.562, 8.8], [2.366, 8.674, 10.338], [8.074, 7.434, 7.721], [4.642, 2.486, 6.295], [9.298, 1.867, 6.028], [9.106, 3.44, 5.59], [10.442, 0.709, 12.501], [2.879, 0.58, 6.202], [6.222, 9.763, 13.386], [1.276, 6.101, 11.822], [4.71, 0.629, 8.176], [7.489, 8.835, 5.607], [4.915, 2.061, 10.599], [4.408, 0.924, 6.586], [1.977, 7.307, 11.064], [1.159, 1.743, 12.838], [7.22, 0.104, 7.664], [4.818, 4.352, 12.711], [5.75, 8.758, 8.48], [9.016, 5.047, 7.702], [2.831, 7.26, 6.646], [1.739, 2.366, 11.445], [1.51, 9.878, 10.98], [1.318, 0.357, 6.582], [1.547, 7.996, 7.373], [1.551, 3.406, 10.202], [3.651, 3.975, 13.782], [1.287, 4.854, 10.834], [7.268, 7.373, 6.287], [4.265, 6.544, 6.969], [5.667, 8.348, 12.93], [5.257, 3.793, 6.981], [1.049, 0.831, 8.119], [6.215, 7.02, 12.168], [5.643, 7.14, 6.327], [7.098, 10.354, 6.052], [7.597, 1.975, 11.581], [3.981, 8.734, 10.392], [0.276, 7.023, 7.655], [10.422, 10.227, 11.19], [5.46, 5.844, 12.965], [0.229, 2.986, 9.393], [8.124, 0.929, 5.39], [9.193, 7.29, 11.387], [0.69, 2.316, 18.625], [0.508, 1.939, 24.179], [0.509, 7.194, 24.178], [5.761, 3.092, 24.601], [5.879, 1.955, 20.401], [2.76, 2.684, 15.0], [9.262, 8.344, 24.602], [9.259, 9.779, 23.074], [9.388, 3.602, 18.922], [9.138, 9.938, 20.952], [2.253, 8.342, 24.604], [7.508, 7.195, 24.183], [7.508, 0.69, 22.593], [4.008, 0.69, 22.591], [2.259, 4.528, 23.081], [5.759, 8.343, 24.61], [9.259, 5.901, 24.551], [2.283, 8.604, 16.977], [7.462, 9.661, 18.985], [3.144, 7.499, 19.733], [5.567, 3.5, 19.178], [2.236, 9.032, 19.027], [7.513, 0.646, 20.452], [2.069, 5.781, 13.2], [7.512, 3.416, 22.786], [4.008, 5.941, 22.596], [0.512, 5.932, 22.598], [5.975, 5.239, 17.225], [0.51, 3.407, 22.789], [4.008, 7.192, 24.182], [5.756, 0.652, 24.548], [2.257, 9.777, 23.072], [5.734, 4.748, 20.959], [0.508, 8.656, 22.779], [2.261, 5.899, 24.552], [5.76, 4.532, 23.077], [2.246, 5.099, 21.025], [4.08, 0.716, 20.427], [3.525, 2.297, 19.284], [5.758, 9.78, 23.078], [9.262, 4.53, 23.08], [7.497, 5.964, 20.436], [0.396, 10.128, 15.591], [5.734, 8.053, 17.425], [2.341, 3.6, 18.205], [5.739, 9.95, 20.932], [2.256, 3.089, 24.609], [5.87, 7.188, 20.144], [4.009, 3.415, 22.792], [9.396, 4.689, 20.808], [0.732, 4.808, 18.86], [4.062, 6.025, 20.522], [4.186, 9.893, 18.871], [9.257, 0.649, 24.546], [4.009, 8.663, 22.793], [0.508, 0.683, 22.594], [7.966, 1.747, 14.756], [8.128, 6.954, 18.497], [7.507, 5.942, 22.598], [9.099, 7.202, 20.79], [9.268, 8.673, 19.462], [9.259, 3.091, 24.606], [5.757, 5.901, 24.55], [1.812, 8.225, 14.264], [7.509, 1.946, 24.175], [0.5, 6.014, 20.482], [7.508, 8.664, 22.792], [2.257, 0.647, 24.545], [4.008, 1.942, 24.177], [10.117, 4.141, 15.247], [2.392, 10.108, 20.78], [8.729, 4.158, 13.865], [7.463, 4.358, 19.182], [8.052, 10.443, 15.162], [0.741, 2.907, 13.925], [2.033, 6.491, 14.961], [6.979, 6.761, 16.923], [0.618, 7.743, 19.41], [7.922, 9.792, 13.361], [7.722, 2.905, 13.129], [5.599, 3.119, 15.961], [2.361, 1.087, 13.704], [5.719, 8.816, 19.184], [6.115, 2.341, 17.591], [6.172, 9.946, 15.043], [3.92, 4.768, 18.98], [2.298, 9.788, 15.487], [1.461, 3.716, 16.265], [5.951, 3.298, 13.074], [0.256, 10.007, 18.442], [0.231, 6.076, 15.272], [3.846, 3.662, 16.635], [0.191, 0.998, 17.261], [4.557, 1.697, 15.262], [2.071, 1.124, 16.762]]}, "structure_after_r2SCAN": {"cell_angstrom": [10.5, 10.5, 30.0], "elements": "O O O O O O Si O O O O Si O Si O O O O O O Si Si O O O Si O O Si Si O O Si O O O Si Si O O O Si O Si O Si O O O O O Si Si Si O O Si Si O Si O Si O Si O O O Si O O O Si O Hf Hf O O Hf O Hf Hf O O Hf O O Hf O O O O O Hf Hf Hf O O O O O O Hf O Hf O O O Hf O Hf O Hf Hf Hf O O Hf O O O O O O Hf O O O O O O O O Hf O O O Hf Hf O O Hf Hf O O O Te O Te Te O O Ga Te O Ga O O O Te O O O O O Te O O", "tags": "01110010100100101010101110010100001011001011010001100111001001001101110112221122112222222111111122212222122211122111112121111222112112212122211111111111111111111111111", "positions_angstrom": [[5.513, 0.102, 5.703], [9.812, 0.566, 9.985], [10.326, 6.529, 12.256], [5.984, 7.1, 10.573], [1.048, 9.253, 6.467], [4.401, 6.578, 8.591], [4.366, 3.429, 9.839], [0.268, 1.223, 5.662], [5.72, 0.609, 12.6], [9.171, 1.807, 7.648], [7.974, 6.078, 5.534], [6.223, 1.361, 11.237], [6.774, 4.021, 6.512], [9.333, 6.546, 8.276], [9.502, 3.908, 16.793], [2.059, 8.61, 8.78], [9.591, 8.877, 11.326], [5.366, 3.629, 8.594], [9.282, 6.674, 9.884], [2.837, 3.448, 9.154], [4.999, 7.772, 9.509], [8.251, 4.642, 6.312], [4.4, 4.542, 11.037], [7.866, 7.038, 12.217], [9.091, 2.016, 19.22], [6.03, 10.327, 8.717], [4.247, 4.987, 6.549], [6.496, 0.134, 10.2], [10.263, 1.562, 8.8], [2.39, 8.651, 10.337], [8.074, 7.434, 7.721], [4.642, 2.486, 6.295], [9.298, 1.867, 6.028], [9.106, 3.44, 5.59], [10.536, 0.689, 12.527], [2.879, 0.58, 6.202], [6.363, 9.885, 13.373], [1.309, 6.094, 11.843], [4.71, 0.629, 8.176], [7.489, 8.835, 5.607], [4.926, 2.124, 10.629], [4.408, 0.924, 6.586], [2.039, 7.275, 11.07], [1.278, 1.713, 12.819], [7.22, 0.104, 7.664], [4.917, 4.489, 12.595], [5.75, 8.758, 8.48], [9.016, 5.047, 7.702], [2.831, 7.26, 6.646], [1.77, 2.346, 11.403], [1.539, 9.852, 10.981], [1.318, 0.357, 6.582], [1.547, 7.996, 7.373], [1.551, 3.404, 10.192], [3.773, 4.003, 13.617], [1.294, 4.835, 10.866], [7.268, 7.373, 6.287], [4.265, 6.544, 6.969], [5.783, 8.491, 12.895], [5.257, 3.793, 6.981], [1.049, 0.831, 8.119], [6.258, 7.13, 12.151], [5.643, 7.14, 6.327], [7.098, 10.354, 6.052], [7.667, 2.046, 11.471], [4.0, 8.726, 10.39], [0.276, 7.023, 7.655], [10.46, 10.228, 11.2], [5.398, 6.02, 12.931], [0.226, 2.996, 9.38], [8.124, 0.929, 5.39], [9.224, 7.303, 11.383], [1.086, 2.504, 18.42], [0.946, 2.164, 24.009], [0.947, 7.419, 24.007], [6.2, 3.317, 24.43], [6.313, 2.15, 20.176], [2.983, 2.73, 14.898], [9.701, 8.568, 24.432], [9.698, 10.004, 22.903], [9.812, 3.778, 18.779], [9.558, 10.136, 20.776], [2.692, 8.566, 24.433], [7.946, 7.42, 24.012], [7.946, 0.915, 22.422], [4.446, 0.914, 22.42], [2.697, 4.753, 22.91], [6.197, 8.568, 24.439], [9.697, 6.126, 24.38], [2.667, 8.72, 16.859], [7.883, 9.847, 18.798], [3.52, 7.716, 19.691], [5.994, 3.723, 18.975], [2.647, 9.227, 18.906], [7.937, 0.841, 20.281], [2.05, 5.76, 13.252], [7.95, 3.641, 22.616], [4.447, 6.166, 22.425], [0.95, 6.157, 22.427], [6.371, 5.357, 17.175], [0.948, 3.632, 22.618], [4.446, 7.417, 24.011], [6.194, 0.877, 24.377], [2.696, 10.002, 22.902], [6.151, 4.944, 20.777], [0.947, 8.881, 22.609], [2.7, 6.124, 24.382], [6.198, 4.757, 22.906], [2.674, 5.266, 20.849], [4.514, 0.931, 20.255], [3.914, 2.498, 19.127], [6.196, 10.005, 22.908], [9.701, 4.755, 22.909], [7.925, 6.152, 20.277], [0.746, 10.204, 15.531], [6.142, 8.169, 17.295], [2.739, 3.794, 18.058], [6.175, 10.153, 20.755], [2.695, 3.314, 24.438], [6.292, 7.381, 19.984], [4.447, 3.64, 22.621], [9.833, 4.892, 20.645], [1.134, 5.009, 18.687], [4.478, 6.211, 20.359], [4.604, 10.08, 18.708], [9.696, 0.874, 24.376], [4.448, 8.888, 22.622], [0.946, 0.907, 22.424], [7.989, 1.899, 14.63], [8.54, 7.097, 18.326], [7.946, 6.167, 22.428], [9.523, 7.397, 20.624], [9.684, 8.86, 19.306], [9.697, 3.316, 24.435], [6.195, 6.126, 24.38], [2.024, 8.278, 14.189], [7.947, 2.171, 24.005], [0.937, 6.212, 20.318], [7.946, 8.888, 22.621], [2.696, 0.872, 24.374], [4.446, 2.167, 24.006], [10.366, 4.282, 15.113], [2.819, 10.341, 20.613], [8.999, 4.223, 13.705], [7.906, 4.518, 19.056], [8.185, 10.632, 15.106], [0.894, 2.85, 13.936], [2.179, 6.568, 14.968], [7.361, 6.866, 16.802], [1.032, 7.933, 19.242], [8.053, 9.929, 13.328], [7.897, 3.053, 12.964], [5.879, 3.255, 15.772], [2.557, 1.098, 13.598], [6.143, 9.008, 19.023], [6.436, 2.504, 17.387], [6.342, 10.058, 15.032], [4.313, 4.972, 18.798], [2.603, 9.838, 15.331], [1.764, 3.96, 16.066], [6.166, 3.564, 12.911], [0.675, 10.216, 18.337], [0.372, 6.266, 15.308], [4.142, 3.814, 16.452], [0.55, 1.147, 17.119], [4.84, 1.834, 15.115], [2.406, 1.292, 16.57]]}, "run_times": ["melt and quench of 2 cells with the learned potential PET-MAD, 64 runs (167 atoms): 2,304 to 5,700 s each on 4 vCPUs (AMD EPYC, Intel Xeon).", "r²SCAN relaxation, 128 runs (167 atoms): 124 to 1,288 s each on 16 vCPUs (AMD EPYC, Intel Xeon).", "HSE06 single point, 3 runs (167 atoms): 437 to 602 s each on 16 vCPUs (AMD EPYC)."]}